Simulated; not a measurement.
{"formula": "Sn2OF2", "space_group": "C2/m", "property": "large polarons", "method": {"name": "r²SCAN+rVV10, by Fröhlich's model and Feynman's solution of it, from the band masses, the Born charges and the vibrations at Γ, with the response to a field in r²SCAN", "program": "dft", "known_error": "In our tests on six simple semiconductors and halides, the electrons' coupling lay within 20% of the value that follows from measurements in five (listed by Devreese, arXiv:cond-mat/0004497) and was half of it in CuCl (whose measured phonon we took from memory), and holes, edges of d or f bands and compounds of Pb, Bi or Po weren't tested."}, "notes": ["Spin–orbit coupling is left out. Where an edge is made of the levels of Sn, other than s levels, it can change that carrier's mass severalfold, and the other values change with the mass.", "Masses are in electron masses, at the polar phonons' energy from each band edge, and α is the Fröhlich coupling. The model leaves out short-range forces, which can trap a carrier whatever its α.", "Here k is in the reciprocal vectors of the cell that is given.", "The remaining notes are on the crystal's structure and ground state.", "The gap in r²SCAN+rVV10 is typically 20 to 30% too narrow, by our tests."], "caution": "The crystal's structure or ground state is in some doubt; see the notes after the results.", "values": {"electron_frohlich_coupling": 2.85, "electron_polaron_binding_meV": 119, "electron_polaron_mass_m_e": 1.4, "hole_frohlich_coupling": 3.85, "hole_polaron_binding_meV": 163, "hole_polaron_mass_m_e": null, "mean_longitudinal_polar_phonon_meV": 40}, "structure": {"cell": {"a": 9.216, "b": 7.872, "c": 5.013, "beta": 97.35}, "sites": [["Sn", "4g", 0, 0.2083, 0], ["Sn", "4i", 0.288, 0, 0.4861], ["O", "4i", 0.1071, 0, 0.1987], ["F", "8j", 0.1768, 0.1816, 0.7046]], "relaxed_in": "r²SCAN+rVV10", "starting_structure": "a measured one from the Crystallography Open Database"}, "ground_state": {"method": "r²SCAN+rVV10", "program": "dft", "energy_above_hull_meV_per_atom": 12, "magnetic_order": "none"}, "notes_on_the_results": {"notes": ["ε∞ is 4.52 and ε₀ is 17.3, and 1/ε∞ − 1/ε₀, as a mean over directions, is 0.160. The longitudinal polar modes that screen most lie between 20 and 76 meV. One mean stands for them only roughly.", "Electrons, at Γ: the conductivity mass is 0.72, and α uses ⟨√m⟩² = 0.83. Summed over the polar modes, α is 2.85, and with a mean phonon of 40 meV the length √(ħ/2mω) is 10.7 Å. The polaron is bound by 119 meV, and its mass is 1.4. With the band's anisotropy, the coupling adds to the polaron's mass, to first order, as α = 3.17 would in a round band. By direction and band, the masses run from about 0.39 to 1.7 or more, so one mass stands for them only roughly. Another valley at a point near k = (0, 0.7, 0.5), 0.13 eV further from the gap, is left out.", "Holes, at a point near k = (0, 0.36, 0): the conductivity mass is 1.1, and α uses ⟨√m⟩² = 1.6. Summed over the polar modes, α is 3.85, and with a mean phonon of 40 meV the length √(ħ/2mω) is 7.7 Å. The polaron is bound by 163 meV, and its mass is 3.3. With the band's anisotropy, the coupling adds to the polaron's mass, to first order, as α = 4.73 would in a round band. By direction and band, the masses run from about 0.77 to 7.4 or more, so one mass stands for them only roughly. The conductivity mass and the polaron's mass are unsure, since they depend on how the band is interpolated and averaged between the calculated directions. The band is no ellipsoid, and by a rough estimate its warping could change the polaron's mass by over a fifth. So the polaron's mass counts as no value.", "Each band within 0.12 eV of an edge is calculated out to 0.4 Å⁻¹ from it, and interpolated smoothly between the calculated directions. The conductivity mass is from the carriers' mean squared speed in those bands, by Boltzmann's weights. Their kT is set to two fifths of the phonons' energy, so that a parabolic band's current would be carried at that energy.", "For the coupling and the range of masses, a band is taken as a parabola in each direction, which understates α and the polaron's mass where it flattens further out. Where it doesn't reach the phonons' energy, the parabola is fitted where it comes nearest to that, and is rough. In the coupling, a split-off band counts by its Boltzmann factor at 300 K, or is left out if it's over 0.04 eV away and flat in some direction. A polaron's mass is the conductivity mass times the factor that Feynman's whole solution gives for the ellipsoid that best fits its band.", "The remaining notes are on the crystal's structure and ground state.", "Learned potentials relaxed some other structures of this formula and put them higher, and DFT didn't calculate them, so one may still be lower."]}, "run_times": {"this_property": ["r²SCAN+rVV10 finite-difference Γ-point phonons with their ground state (10 atoms, 90 k-points): 52 s on 16 vCPUs (AMD EPYC).", "r²SCAN DFPT permittivity and Born charges with their ground state (10 atoms, 90 k-points, further k-points of its own for the field's response): 19 s on 16 vCPUs (AMD EPYC).", "r²SCAN+rVV10 single point with band energies, 2 runs (10 atoms, 54 k-points): 7 s (bands at 105 k-points) and 8 s (bands at 196 k-points) on 16 vCPUs (AMD EPYC).", "r²SCAN+rVV10 single point with band energies, 4 runs (10 atoms, 54 k-points, bands at 15 k-points): 6 to 9 s each on 4 vCPUs (AMD EPYC), summing to 30 s.", "Together these used 25 vCPU-minutes."]}}